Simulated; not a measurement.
{"formula": "SrCaSn", "space_group": "Pnma", "property": "point defect", "of": {"defect": "Ce on Ca's site"}, "method": {"name": "HSE06 supercell at one k-point, with the atoms held where r²SCAN left them after a search in PBEsol, and corrected for its size", "program": "VASP 6.6.1, with our DFT code for the band gap and the permittivities, and pydefect 0.10.1 for the correction", "known_error": "Levels of a 4f shell weren't checked against measurement, but in r²SCAN Eu's lay 1.1 and 2.9 eV nearer the valence band, in two crystals, than an empirical model of spectra puts them."}, "notes": ["Charges from +2 to 0 were calculated, in a supercell of 48 atoms whose images lie 12.8 Å apart. There, at one mean-value k-point, away from Γ, VASP relaxed eleven defect structures with PBEsol, and then, with r²SCAN, the best at each charge that the defect held. A relaxation stops, often at its first step in the second functional, once it is predicted to gain under 4 meV more in the first or 8 meV in the second, and that gain is counted. One that runs out of steps may have up to 50 meV left. The size correction (after Kumagai and Oba) uses a static permittivity of 22 to 23 by axis."], "caution": "Some of these results are doubtful; see the notes after them.", "structure": {"cell": {"a": 8.455, "b": 5.17, "c": 9.609}, "sites": [["Sr", "4c", 0.0211, 0.25, 0.1821], ["Ca", "4c", 0.1488, 0.25, 0.5714], ["Sn", "4c", 0.2652, 0.25, 0.8916]], "relaxed_in": "r²SCAN", "starting_structure": "a measured one from the Crystallography Open Database"}, "values": {"stable_charges": null, "transition_levels": null}, "ground_state": {"method": "r²SCAN", "program": "our DFT code", "energy_above_hull_meV_per_atom": 0, "magnetic_order": "none"}, "notes_on_the_results": {"notes": ["VASP then ran HSE06 on three of the defect's structures and on the perfect cell, with the atoms held. Those are the states that were stable in r²SCAN or might become so, with any other spin that lay lowest in PBEsol but that neither of the two could hold, and the hybrid hasn't tested any other charge. The valence-band top is the perfect cell's highest level, moved by r²SCAN's step from its k-point to the true top, and the gap of 0.7 eV is HSE06's by our DFT code. These values leave out spin–orbit coupling, which narrows the ground state's gap by 0.04 eV.", "Its levels in HSE06 aren't settled, since not every run finished soundly.", "Counting from the valence-band top, the study from r²SCAN's energies, in the same gap, has (+1/0) not settled.", "These further numbers aren't settled. By HSE06's own states, at +1 and 0, the charge is +1 throughout the gap.", "The remaining notes are on the crystal's structure and ground state.", "At its size, the gap in r²SCAN is typically 20 to 40% too narrow, by our tests, and can be under half the real one."]}, "run_times": {"this_property": ["Our DFT code, r²SCAN single point, 2 runs (12 atoms): 11 s (24 k-points) and 19 s (90 k-points) on 4 vCPUs (AMD EPYC).", "Our DFT code, HSE06 single point with band energies (12 atoms, 54 k-points, bands at 4 k-points): 2.5 min on 32 vCPUs (AMD EPYC).", "Our DFT code, r²SCAN single point with band energies (12 atoms, 54 k-points, bands at 4 k-points): 13 s on 4 vCPUs (AMD EPYC).", "Our DFT code, r²SCAN DFPT Γ-point phonons, permittivity and Born charges with their ground state (12 atoms, 90 k-points, further k-points of its own for the field's response): 2.3 min on 16 vCPUs (AMD EPYC).", "pydefect, finite-size charge corrections, 8 runs: 2 to 3 s each on 4 vCPUs (AMD EPYC), summing to 21 s.", "Its runs, timed or not, include those on the perfect crystal, and the semilocal search for the defect's structures."]}}